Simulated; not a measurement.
{"formula": "Ba2TiMoO6", "space_group": "I4/mmm", "property": "band gap and magnetic moments under pressure", "method": {"name": "r²SCAN+U (U = 1.4 eV on Ti and 2.7 eV on Mo), from cells of slightly less and more volume with the shape and atoms relaxed, at 0 K", "program": "dft", "known_error": "In our tests of r²SCAN on nine mostly stiff crystals without moments, the gap's dE/d ln V was on average 1.0 eV from the measured one and its dE/dP 7 meV per GPa, though a soft crystal's error per GPa can be many times that, and those tests say nothing of a magnet's slopes."}, "notes": ["The remaining notes are on the crystal's structure and ground state.", "The gap in r²SCAN+U may be too narrow, but a U on Mo or W can also open a gap in a crystal that is really a metal.", "r²SCAN+U can choose the wrong magnetic order, or give one to a crystal that really has none.", "With a U, an order of the d orbitals can distort a crystal far more than it really does."], "structure": {"cell": {"a": 5.681, "c": 8.179}, "sites": [["Ba", "4d", 0, 0.5, 0.25], ["Ti", "2a", 0, 0, 0], ["Mo", "2b", 0, 0, 0.5], ["O", "4e", 0, 0, 0.241], ["O", "8h", 0.2487, 0.2487, 0]], "relaxed_in": "r²SCAN+U (U = 1.4 eV on Ti and 2.7 eV on Mo)", "starting_structure": "a calculated one from the Open Quantum Materials Database"}, "values": {"gap_slope_with_pressure_meV_per_GPa": -12.7, "gap_slope_with_log_volume_eV": 2.24, "least_direct_gap_slope_with_log_volume_eV": 1.7, "log_moment_slope_with_log_volume": 0.45, "hydrostatic_bulk_modulus_GPa": 176}, "ground_state": {"method": "r²SCAN+U", "program": "dft", "energy_above_hull_meV_per_atom": 6, "band_gap_eV": 0.41, "magnetic_order": "antiferromagnetic"}, "notes_on_the_results": {"notes": ["With 2% less and more volume (steps of 0.02 in ln V), and the shape and atoms relaxed, in the same magnetic order, the pressure changes by +3.69 and −3.36 GPa, which is a bulk modulus of 176 GPa. Each 1% of volume changes a by 0.33% and c by 0.35%.", "The r²SCAN+U gap changes by −46 meV when squeezed and by +44 meV when stretched, so dE/d ln V is 2.24 eV and dE/dP is −12.7 meV per GPa.", "The least direct gap changes by −35 meV when squeezed and by +33 meV when stretched, so its dE/d ln V is 1.70 eV and its dE/dP is −9.6 meV per GPa.", "The integral of the spin density's size, which is 0.20 μB per atom, changes by −0.91% when squeezed and by +0.90% when stretched, so d ln m/d ln V is 0.45.", "The remaining notes are on the crystal's structure and ground state.", "The crystal's relaxation began in space group Fm-3m with 10 atoms in the primitive cell, and didn't keep that symmetry."]}, "run_times": {"this_property": ["r²SCAN+U relaxation in a fixed cell, 5 runs (20 atoms, 150 k-points, spin-polarised): from 13 s (1 step) to 22 s (4 steps) on 16 vCPUs (AMD EPYC), summing to 90 s.", "r²SCAN+U single point with band energies, 3 runs (20 atoms, 150 k-points, spin-polarised): from 13 s to 25 s (both of those: bands at 27 k-points) on 16 vCPUs, summing to 53 s.", "Together these used 38 vCPU-minutes."]}}